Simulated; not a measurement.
{"formula": "MnP2O8", "space_group": "C2/c", "property": "phonon spectrum", "method": {"name": "harmonic phonons by finite displacements in r²SCAN+U", "program": "The DFT code for the forces and phonopy 4.13 for the dynamical matrices, with our own scripts for the force constants, their interpolation and the sums", "known_error": "In our tests of r²SCAN on magnetic insulators, mostly with a U, the highest optical frequency at Γ, without any longitudinal shift, was typically 1% from the measured one and at worst 35% (17 crystals), and the entropy, which lacks the spins' part, up to 22% too low (4). Those tests had phonopy's usual interpolation, and not this one, which hasn't been tested against measurement. It's least sure for the softest sound waves, which it can make too stiff or too soft, and so for the displacements, above all in layers, chains or molecules."}, "notes": ["The force constants are from frozen waves at 8 distinct wavevectors, on a superlattice that is at least 9 Å across.", "Its magnetic state has less symmetry than its space group, as has any distortion that comes with it, which can split modes, and where it makes two kinds of one named point, the softer is listed.", "The LO–TO splitting is from Born charges and ε∞ found by perturbation theory with PBEsol+U, on the crystal as relaxed in PBEsol+U, with a U of 3.9 eV on Mn, so the longitudinal modes and the highest frequency are less sure than the rest.", "The optical frequencies at Γ are without the shift of the longitudinal modes.", "On a superlattice under 10 Å across the displacements may be off by 5% or more, since it has few of the long waves on which they rest.", "The sums over the modes are given whether or not the crystal survives to each temperature, and leave out anharmonicity, thermal expansion and the spins' part.", "An instability between the calculated wavevectors could be missed, as could a weak one to a uniform strain.", "The Debye temperature is that of a Debye spectrum with the same mean frequency, and can lie far from the usual one, which rests on the sound waves.", "Wavevectors q are in the reciprocal axes of the conventional cell.", "The remaining notes are on the crystal's structure and ground state.", "In our tests on oxides, the gap in r²SCAN with a U missed measured ones by 0.5 eV on average, and was about as often too wide as too narrow.", "r²SCAN+U can choose the wrong magnetic order, or give one to a crystal that really has none."], "structure": {"cell": {"a": 8.866, "b": 4.782, "c": 13.484, "beta": 107.4}, "sites": [["Mn", "4a", 0, 0, 0], ["P", "8f", 0.126, 0.4638, 0.3907], ["O", "8f", 0.0275, 0.2004, 0.3862], ["O", "8f", 0.0865, 0.4229, 0.7725], ["O", "8f", 0.0929, 0.3147, 0.9608], ["O", "8f", 0.2, 0.1099, 0.5863]], "relaxed_in": "r²SCAN+U (U = 1.7 eV on Mn)", "starting_structure": "a calculated one from the Alexandria database"}, "values": {"has_imaginary_modes": false, "highest_frequency_cm-1": 1256, "optical_frequencies_at_gamma_cm-1": [52, 56, 107, 133, 152, 158, 169, 186, 197, 200, 209, 209, 217, 219, 246, 302, 304, 310, 326, 335, 336, 352, 360, 374, 375, 396, 397, 418, 422, 444, 449, 459, 462, 470, 471, 492, 497, 555, 558, 586, 587, 597, 602, 620, 645, 800, 801, 808, 862, 934, 938, 1009, 1022, 1029, 1053, 1058, 1062, 1078, 1081, 1085, 1121, 1134, 1134], "highest_longitudinal_frequency_at_gamma_cm-1": 1230, "frequencies_at_zone_boundary_cm-1": {"q = (0, 0, 1/2)": [35, 35, 36, 36, 81, 81, 126, 126, 177, 177, 190, 190, 200, 200, 217, 218, 233, 233, 302, 302, 324, 324, 331, 332, 356, 356, 374, 374, 398, 398, 421, 422, 446, 446, 466, 466, 482, 482, 492, 492, 557, 557, 591, 591, 596, 596, 643, 643, 800, 800, 860, 860, 936, 936, 1019, 1019, 1051, 1051, 1060, 1061, 1080, 1080, 1121, 1121, 1134, 1134], "q = (1, 0, 0)": [60, 114, 132, 134, 156, 164, 164, 176, 190, 196, 196, 227, 230, 254, 256, 267, 268, 273, 274, 295, 304, 311, 311, 321, 332, 337, 360, 371, 375, 383, 396, 398, 400, 432, 465, 469, 473, 478, 493, 516, 561, 566, 581, 587, 612, 613, 624, 636, 798, 800, 805, 817, 936, 937, 1007, 1026, 1035, 1042, 1053, 1056, 1090, 1090, 1102, 1105, 1232, 1234], "q = (1/2, 1/2, 0)": [64, 113, 114, 125, 139, 154, 155, 186, 186, 198, 225, 228, 232, 253, 255, 265, 266, 275, 280, 288, 300, 306, 310, 317, 325, 336, 342, 356, 358, 362, 403, 417, 424, 446, 448, 462, 474, 480, 493, 521, 556, 569, 584, 591, 598, 610, 626, 655, 798, 801, 808, 816, 936, 936, 1009, 1025, 1029, 1043, 1058, 1063, 1075, 1092, 1101, 1101, 1222, 1256], "q = (1/2, 1/2, 1/2)": [82, 105, 121, 124, 138, 140, 154, 173, 189, 214, 225, 230, 235, 252, 256, 258, 265, 273, 280, 291, 298, 308, 310, 318, 322, 341, 346, 349, 352, 364, 405, 420, 422, 448, 450, 457, 475, 478, 500, 514, 556, 571, 587, 590, 595, 610, 627, 655, 798, 799, 810, 816, 936, 936, 1015, 1018, 1030, 1044, 1056, 1066, 1073, 1096, 1096, 1102, 1222, 1255], "q = (1, 0, 1/2)": [92, 92, 124, 124, 159, 159, 184, 184, 190, 190, 205, 205, 237, 237, 266, 267, 272, 273, 289, 289, 304, 304, 315, 315, 332, 332, 367, 367, 377, 378, 396, 396, 421, 422, 469, 469, 471, 471, 504, 505, 568, 568, 580, 580, 612, 613, 630, 631, 798, 798, 812, 812, 937, 937, 1014, 1015, 1040, 1041, 1054, 1054, 1090, 1090, 1103, 1103, 1232, 1234]}, "dispersion_cm-1": {"(ζ, 0, 0)": {"ζ = 0": [0, 0, 0, 52, 56, 107, 133, 153, 158, 169, 186, 197, 200, 209, 209, 217, 219, 246, 303, 304, 310, 326, 336, 340, 352, 374, 375, 397, 397, 402, 422, 427, 449, 452, 459, 466, 470, 471, 492, 497, 555, 558, 586, 587, 597, 604, 620, 645, 800, 801, 814, 862, 934, 938, 1010, 1022, 1053, 1058, 1062, 1073, 1078, 1081, 1121, 1134, 1134, 1177], "ζ = 1/2*": [69, 70, 94, 98, 132, 140, 144, 170, 183, 188, 193, 198, 211, 220, 228, 239, 248, 255, 276, 284, 302, 327, 332, 351, 356, 366, 373, 378, 394, 402, 406, 406, 420, 436, 454, 469, 472, 479, 481, 501, 562, 572, 582, 592, 604, 608, 626, 637, 798, 799, 820, 828, 936, 940, 1011, 1017, 1032, 1049, 1062, 1070, 1079, 1099, 1105, 1125, 1197, 1207], "ζ = 1": [60, 114, 132, 134, 156, 164, 164, 176, 190, 196, 196, 227, 230, 254, 256, 267, 268, 273, 274, 295, 304, 311, 311, 321, 332, 337, 360, 371, 375, 383, 396, 398, 400, 432, 465, 469, 473, 478, 493, 516, 561, 566, 581, 587, 612, 613, 624, 636, 798, 800, 805, 817, 936, 937, 1007, 1026, 1035, 1042, 1053, 1056, 1090, 1090, 1102, 1105, 1232, 1234]}, "(0, ζ, 0)": {"ζ = 0": [0, 0, 0, 52, 56, 107, 134, 152, 158, 169, 186, 197, 200, 209, 209, 218, 225, 246, 303, 304, 310, 326, 335, 336, 360, 363, 375, 394, 397, 397, 418, 444, 449, 449, 459, 462, 471, 475, 492, 498, 555, 558, 587, 594, 597, 602, 620, 646, 800, 801, 808, 862, 935, 938, 1009, 1029, 1037, 1058, 1062, 1078, 1081, 1085, 1086, 1134, 1134, 1230], "ζ = 1/2*": [85, 96, 108, 134, 153, 173, 175, 184, 205, 209, 213, 223, 225, 232, 244, 254, 255, 258, 278, 289, 289, 302, 326, 330, 333, 348, 353, 355, 370, 376, 402, 413, 421, 427, 451, 459, 466, 470, 496, 517, 568, 576, 583, 595, 604, 607, 632, 643, 797, 803, 806, 819, 935, 938, 1008, 1020, 1037, 1045, 1058, 1068, 1077, 1090, 1099, 1103, 1227, 1240], "ζ = 1": [60, 114, 132, 134, 156, 164, 164, 176, 190, 196, 196, 227, 230, 254, 256, 267, 268, 273, 274, 295, 304, 311, 311, 321, 332, 337, 360, 371, 375, 383, 396, 398, 400, 432, 465, 469, 473, 478, 493, 516, 561, 566, 581, 587, 612, 613, 624, 636, 798, 800, 805, 817, 936, 937, 1007, 1026, 1035, 1042, 1053, 1056, 1090, 1090, 1102, 1105, 1232, 1234]}, "(0, 0, ζ)": {"ζ = 0": [0, 0, 0, 52, 56, 107, 133, 152, 158, 169, 186, 197, 200, 209, 209, 217, 219, 246, 303, 306, 310, 326, 336, 336, 352, 360, 374, 376, 397, 397, 419, 422, 444, 449, 459, 470, 471, 489, 492, 497, 555, 558, 586, 587, 597, 602, 636, 645, 800, 801, 852, 862, 934, 938, 1016, 1022, 1047, 1053, 1058, 1062, 1078, 1081, 1110, 1121, 1134, 1134], "ζ = 1/4*": [19, 19, 41, 48, 50, 112, 116, 140, 169, 175, 187, 198, 199, 200, 215, 218, 221, 242, 302, 305, 315, 327, 333, 334, 353, 359, 374, 374, 397, 398, 420, 422, 444, 448, 461, 469, 474, 490, 490, 495, 556, 558, 587, 590, 595, 601, 639, 645, 800, 801, 855, 862, 935, 937, 1017, 1021, 1049, 1053, 1059, 1062, 1079, 1081, 1114, 1122, 1134, 1134], "ζ = 1/2": [35, 35, 36, 36, 81, 81, 126, 126, 177, 177, 190, 190, 200, 200, 217, 218, 233, 233, 302, 302, 324, 324, 331, 332, 356, 356, 374, 374, 398, 398, 421, 422, 446, 446, 466, 466, 482, 482, 492, 492, 557, 557, 591, 591, 596, 596, 643, 643, 800, 800, 860, 860, 936, 936, 1019, 1019, 1051, 1051, 1060, 1061, 1080, 1080, 1121, 1121, 1134, 1134]}}, "density_of_states": {"bin_width_cm-1": 100, "percent_of_modes": [4, 12, 16, 15, 14, 7, 6, 3, 4, 3, 12, 3, 2]}, "mean_frequency_cm-1": 527, "mean_frequency_by_element_cm-1": {"Mn": 350, "P": 629, "O": 523}, "debye_temperature_of_the_mean_frequency_K": 1011, "widest_gap_cm-1": 142, "branch_groups": [{"branches": 40, "range_cm-1": [0, 521], "kinetic_energy_percent": {"O": 74, "P": 13, "Mn": 13}}, {"branches": 8, "range_cm-1": [553, 655], "kinetic_energy_percent": {"O": 64, "P": 27}}, {"branches": 4, "range_cm-1": [797, 862], "kinetic_energy_percent": {"O": 75, "P": 24}}, {"branches": 2, "range_cm-1": [933, 940], "kinetic_energy_percent": {"O": 88, "P": 12}}, {"branches": 12, "range_cm-1": [1004, 1256], "kinetic_energy_percent": {"O": 71, "P": 29}}], "zero_point_energy_meV_per_atom": 98.0, "vibrational_free_energy_meV_per_atom": {"50 K": 98, "100 K": 97, "200 K": 91, "298 K": 80, "600 K": 15, "1000 K": -122}, "vibrational_entropy_J_per_K_mol_atoms": {"50 K": 0.7, "100 K": 2.8, "200 K": 8.5, "298 K": 13.9, "600 K": 26.9, "1000 K": 38.3}, "isochoric_heat_capacity_J_per_K_mol_atoms": {"50 K": 1.5, "100 K": 5.2, "200 K": 11.5, "298 K": 15.5, "600 K": 21.2, "1000 K": 23.4}, "isochoric_specific_heat_at_298_K_J_per_g_K": 0.696, "mean_on_site_force_constant_N_per_m": {"Mn": 490, "P": 954, "O": 362}, "rms_displacement_along_one_axis_at_298_K_Å": {"Mn": 0.067, "P": 0.067, "O": 0.093}, "rms_displacement_along_one_axis_at_0_K_Å": {"Mn": 0.036, "P": 0.039, "O": 0.057}, "rms_displacement_by_axis_at_298_K_Å": {"Mn": {"a": 0.06, "b": 0.064, "c": 0.076}, "P": {"a": 0.064, "b": 0.069, "c": 0.072}, "O": {"a": 0.09, "b": 0.097, "c": 0.094}}}, "ground_state": {"method": "r²SCAN+U", "program": "dft", "energy_above_hull_meV_per_atom": 128, "magnetic_order": "antiferromagnetic"}, "notes_on_the_results": {"notes": ["For the interpolation, each force constant, apart from the dipoles' part, which is summed by Ewald's method, is shared among its pair's periodic images, with weights that fall as the seventh power of their distance, and the shares are then adjusted to meet Born and Huang's conditions of rotational invariance and zero stress. That leaves the modes at the superlattice's own wavevectors as they were calculated.", "The zone's boundary is listed only where a wave doubles the cell. The softest mode there has 52% of its kinetic energy on O, 25% on P and 24% on Mn.", "The forces are those of its calculated antiferromagnetic order at 0 K.", "The dispersion's lines are in the reciprocal axes of the conventional cell, and run from Γ up to the wave that doubles the primitive cell. A point with * is interpolated, which is least sure for the lowest branches, and can make a real mode imaginary, or an imaginary one real. At ζ = 0 the longitudinal modes have their shift for that direction. On a superlattice under 10 Å across, a low mode with * can be off by half or more, as one was in our test of HfVGe. The moments make some equivalent directions unlike. Each line is only one of those, and its indices don't say which."]}, "run_times": {"this_property": ["r²SCAN+U single point, 313 runs (spin-polarised): from 35 s (44 atoms, 48 k-points) to 4.5 min (88 atoms, 24 k-points) on 16 vCPUs, summing to 9.8 h.", "PBEsol+U single point, 2 runs (44 atoms, spin-polarised): 13 s (20 k-points) and 65 s (96 k-points) on 16 vCPUs (Intel Xeon).", "PBEsol+U relaxation (44 atoms, 20 k-points, spin-polarised, 8 steps): 29 s on 16 vCPUs (Intel Xeon).", "PBEsol+U single point with band energies, 2 runs (44 atoms, 96 k-points, spin-polarised): 87 s (bands at 30 k-points) and 3.0 min (bands at 98 k-points) on 16 vCPUs (Intel Xeon).", "PBEsol+U DFPT permittivity and Born charges with their ground state (44 atoms, 30 k-points, further k-points of its own for the field's response, spin-polarised): 4.7 min on 16 vCPUs (Intel Xeon).", "phonopy, phonon spectrum and thermal properties from given force constants (22 atoms): 41 s on 4 vCPUs (Intel Xeon).", "phonopy, phonon spectrum and thermal properties from given force constants (22 atoms): 2.1 min on 1 vCPU (Intel Xeon).", "phonopy, phonon density of states from given force constants (22 atoms): 45 s on 1 vCPU (Intel Xeon).", "phonopy, phonon dispersion from given force constants (22 atoms): 1 s on 1 vCPU (Intel Xeon).", "Together these used 160 vCPU-hours."]}}